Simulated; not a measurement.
{"formula": "AcGeIrO6", "space_group": "P-31c", "property": "relaxed structure and formation energy", "method": {"name": "r²SCAN", "program": "dft", "known_error": "On oxides and halides in our tests, it missed measured formation enthalpies by 0.07 eV per atom and volumes by 1% on average."}, "notes": ["A learned potential took the relaxation's first steps, and DFT finished it. No distortion of lower symmetry was looked for, except any that an order of spins or orbitals brings, so the crystal may be unstable against one.", "The values with spin–orbit coupling rest on a further run, with no atom moved and the spins started along c. All the others leave it out.", "The hull is built from a list of measured and predicted phases of these elements, in the same method. Most of those were relaxed by a learned potential and then loosely by DFT, which in a few left the potential's cell as it was.", "In our tests the cohesive energies of 22 transition metals missed by 0.4 eV per atom on average, and a compound carries its elements' errors in proportion.", "Our list of phases has no other structure of this formula, so none was compared.", "Actinium has no stable isotope, so this crystal is radioactive.", "Its two gaps alone don't show whether spin–orbit coupling has inverted the bands.", "With spin–orbit coupling a gap in r²SCAN is usually too narrow, unless the bands are inverted, so it needn't be nearer the real one than the gap without.", "The magnetic orders were compared without spin–orbit coupling, which is strong on Ir, and can change which is lowest.", "r²SCAN can choose the wrong magnetic order, or give one to a crystal that really has none."], "caution": "Some of these results are doubtful; see the notes after them.", "values": {"formation_energy_eV_per_atom": -2.024, "energy_above_hull_meV_per_atom": 15, "cohesive_energy_eV_per_atom": 5.53, "band_gap_eV": 0.42, "gap_is_direct": false, "least_direct_gap_eV": 0.51, "density_g_per_cm3": 7.96, "volume_Å3_per_atom": 13.63, "magnetic_order": "antiferromagnetic", "kind_of_order_is_decided_in_this_method": true, "net_moment_μB_per_formula_unit": 0.0, "formation_energy_with_spin_orbit_eV_per_atom": -2.028, "band_gap_with_spin_orbit_eV": 0.15, "dimensions_of_bonding": 3, "is_polar": false, "nearest_neighbours_Å": {"Ge–O": 1.9, "Ir–O": 1.96, "Ac–O": 2.53}, "neighbours": {"Ac": "6 O at 2.53 Å [AcO₆ octahedron, angles 84 to 96°]", "Ge": "6 O at 1.90 Å [GeO₆ octahedron, angles 81 to 98°]", "Ir": "6 O at 1.96 Å [IrO₆ octahedron, angles 78 to 98°]", "O": "1 Ge at 1.90 Å, 1 Ir at 1.96 Å (Ge–O–Ir 100°) and 1 Ac at 2.53 Å"}, "shortest_distances_of_other_pairs_Å": {"Ge–Ir": 2.97, "Ac–Ge": 4.0, "Ac–Ir": 4.0}, "lowest_mixture_of_other_formulas": [{"formula": "Ac2Ge2O7", "space_group": "P1", "share_of_atoms": 0.611, "formation_energy_eV_per_atom": -2.816, "structure_is_by_analogy": true}, {"formula": "IrO2", "space_group": "P4_2/mnm", "share_of_atoms": 0.333, "formation_energy_eV_per_atom": -0.949, "structure_is_from": "the Materials Project"}, {"formula": "O2", "space_group": "C2/m", "share_of_atoms": 0.056, "formation_energy_eV_per_atom": -0.028, "structure_is_from": "the Materials Project"}], "energy_above_that_mixture_meV_per_atom": 15}, "structure": {"cell": {"a": 5.138, "c": 10.731}, "sites": [["Ac", "2b", 0, 0, 0], ["Ge", "2c", "1/3", "2/3", 0.25], ["Ir", "2d", "2/3", "1/3", 0.25], ["O", "12i", 0.0091, 0.386, 0.1497]], "relaxed_in": "r²SCAN", "before_relaxation": {"source": "a calculated one from the Alexandria database", "space_group": "P-31c", "cell": {"a": 5.204, "c": 10.761}, "sites": [["Ac", "2b", 0, 0, 0], ["Ge", "2c", "1/3", "2/3", 0.25], ["Ir", "2d", "2/3", "1/3", 0.25], ["O", "12i", 0.0076, 0.3804, 0.1494]]}}, "notes_on_the_results": {"notes": ["Through its 6 O, Ac shares corners with 6 Ge and 6 Ir. Through its 6 O, Ge shares edges with 3 Ir, and corners with 6 Ac. Through its 6 O, Ir shares edges with 3 Ge, and corners with 6 Ac.", "The formation energy is relative to fcc Ac, diamond Ge, fcc Ir and O₂ molecules.", "The band gap is indirect, from a point near k = (0.66, −0.33, 0.25) to a point near k = (0.25, 0, 0). The least direct gap lies at a point near k = (0.33, 0.3, 0.47). Here k is in the reciprocal axes of the conventional cell.", "Without a U, the gap in r²SCAN of a compound with moments on an open d shell can be several times too narrow.", "By the formula's charges, its Ir has four 5d electrons, and in an octahedron spin–orbit coupling usually leaves such an ion with no moment (J = 0). So the real crystal may well have no moments on Ir, and no order of them. In our tests K₂OsBr₆ and Ba₂YIrO₆ kept their moments even with the coupling, though both are really non-magnetic (Warzanowski et al., doi:10.1103/PhysRevB.108.125120, 2023; and Hammerath et al., arXiv:1707.06027, 2017)."]}, "run_times": {"relaxation_and_ground_state": ["The learned potential PET-MAD, first guess at the structure, which DFT may not use (18 atoms): 15 s on 4 vCPUs (AMD EPYC).", "r²SCAN single point, 7 runs (18 atoms): from 16 s (75 k-points, light settings) to 43 s (75 k-points, spin-polarised, light settings) on 4 vCPUs (Intel Xeon), summing to 4.0 min.", "r²SCAN single point, 6 runs (spin-polarised): from 17 s (36 atoms, 50 k-points, light settings) to 49 s (18 atoms, 256 k-points) on 16 vCPUs (Intel Xeon), summing to 3.1 min.", "r²SCAN relaxation (18 atoms, 108 k-points, spin-polarised, 6 steps): 72 s on 16 vCPUs (Intel Xeon).", "r²SCAN single point with band energies, 4 runs (18 atoms, spin-polarised): from 32 s (75 k-points, bands at 13 k-points) to 2.2 min (256 k-points, bands at 21 k-points) on 16 vCPUs (Intel Xeon), summing to 6.3 min.", "r²SCAN+SOC single point with band energies, 2 runs (18 atoms, 75 k-points): 3.8 min (bands at 13 k-points) and 16 min (with a search for the band edges over many further k-points) on 16 vCPUs (Intel Xeon).", "Together these used 8.4 vCPU-hours."]}}